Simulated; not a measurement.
{"formula": "YPdPtAl", "space_group": "P-6m2", "property": "electric field gradients and quadrupole couplings", "method": {"name": "r²SCAN", "program": "our DFT code", "known_error": "These runs use's own PAW data, which differ from the ground state's."}, "notes": ["The gradients are for atoms at rest. Vzz is the tensor's principal value of largest size. A coupling is the size of eQVzz/h, for the isotope's tabulated quadrupole moment Q (Stone, IAEA, INDC(NDS)-0833, 2021). A site's number counts its element's sites in the structure's order.", "Spin–orbit coupling is left out, which can move the gradients at and beside Pt. In our tests it moved some heavy elements' by next to nothing, and Bi's in Bi₂Se₃ by over half.", "We haven't compared a gradient at Pt with measurement, so the known error doesn't cover it."], "caution": "Some of these results are doubtful; see the notes after them.", "structure": {"cell": {"a": 4.329, "c": 9.217}, "sites": [["Y", "1a", 0, 0, 0], ["Y", "1d", "1/3", "2/3", 0.5], ["Pd", "2g", 0, 0, 0.333], ["Pt", "2h", "1/3", "2/3", 0.1755], ["Al", "2i", "2/3", "1/3", 0.2436]], "relaxed_in": "r²SCAN", "starting_structure": "a calculated one from the Open Quantum Materials Database"}, "values": {"sites": {"Y1": {"Vzz_1e21_V_per_m2": -5.15, "asymmetry": 0.0}, "Y2": {"Vzz_1e21_V_per_m2": -6.88, "asymmetry": 0.0}, "Pd": {"Vzz_1e21_V_per_m2": -2.5, "asymmetry": 0.0, "isotope": "105Pd", "quadrupole_coupling_size_MHz": 39.9, "highest_NQR_line_MHz": 12.0}, "Pt": {"Vzz_1e21_V_per_m2": 4.21, "asymmetry": 0.0, "Vzz_axis": "along c"}, "Al": {"Vzz_1e21_V_per_m2": 3.44, "asymmetry": 0.0, "isotope": "27Al", "quadrupole_coupling_size_MHz": 12.2, "highest_NQR_line_MHz": 3.66}}}, "ground_state": {"method": "r²SCAN", "program": "our DFT code", "energy_above_hull_meV_per_atom": 19, "magnetic_order": "none"}, "notes_on_the_results": {"notes": ["At Pt, a coarser mesh of k-points changes the gradient by 9%.", "By Löwdin's projections in our DFT code, Pt's d orbitals hold 9.07 electrons, and dxy + dx²−y² − (dxz + dyz)/2 − dz² is −0.07, with z along the axis of Vzz. These counts move charge from anions to cations, so they compare only between sites with like neighbours, and to about 0.03 electron. A positive imbalance makes Vzz more positive, but uneven p orbitals, which aren't counted, often outweigh it.", "The gradient at Pd and Pt is what is left of large parts that cancel. In our repeats of gradients over 0.3 × 10²¹ V/m² that passed our other checks, our DFT code's and VASP's sizes differed by over a quarter at 3 of 36 sites of Pd.", "At Y1, Y2, Pd and Al, a coarser mesh of k-points may change the gradient by up to a quarter, or by 0.04 × 10²¹ V/m² where it is small."]}, "run_times": {"this_property": ["Our DFT code, r²SCAN single point with electric field gradients (8 atoms, 3,249 k-points): 98 s on 4 vCPUs (Intel Xeon).", "Our DFT code, r²SCAN single point with electric field gradients on a coarser k-mesh as a check (8 atoms, 1,575 k-points): 32 s on 4 vCPUs (Intel Xeon).", "Our DFT code, r²SCAN single point (8 atoms, 864 k-points): 26 s on 4 vCPUs (Intel Xeon).", "Together these used 10 vCPU-minutes."]}}